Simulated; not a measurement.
{"formula": "Ca5Cr3O12Cl", "space_group": "P6_3", "property": "refractive index and optical absorption", "method": {"name": "r²SCAN+U by independent particles, moved to HSE06's gap, without excitons, local fields, phonons or spin–orbit coupling", "program": "dft", "known_error": "We have no test on magnets, and in our tests on 54 other crystals with direct gaps over 1.2 eV, it missed the refractive index measured below the gap by 3% on average."}, "notes": ["The onsets share the error of HSE06's gap. In our tests on 44 magnetic insulators of 3d metals, HSE06 missed the measured gap, mostly an edge of absorption, by 0.7 eV on average, and was usually too wide.", "Coordinates of k are in the reciprocal axes of the conventional cell.", "The remaining notes are on the crystal's structure and ground state.", "r²SCAN+U can choose the wrong magnetic order, or give one to a crystal that really has none."], "caution": "Some of these results are doubtful; see the notes after them.", "structure": {"cell": {"a": 10.174, "c": 6.709}, "sites": [["Ca", "2b", "1/3", "2/3", 0], ["Ca", "2b", "1/3", "2/3", 0.4986], ["Ca", "6c", 0.0336, 0.2778, 0.75], ["Cr", "6c", 0.0302, 0.6187, 0.7531], ["Cl", "2a", 0, 0, 0.3535], ["O", "6c", 0.0854, 0.7403, 0.5562], ["O", "6c", 0.0933, 0.7363, 0.9525], ["O", "6c", 0.1439, 0.5372, 0.7472], ["O", "6c", 0.1509, 0.5208, 0.2507]], "relaxed_in": "r²SCAN+U (U = 1 eV on Cr)", "starting_structure": "a calculated one from the Materials Project"}, "values": {"refractive_index_at_long_wavelengths": 1.9, "electronic_permittivity": 3.62, "refractive_index_at_589_nm": 1.96, "refractive_index_at_589_nm_by_polarisation": {"across c": 1.96, "along c": 1.98}, "birefringence_at_long_wavelengths": 0.009, "birefringence_at_589_nm": 0.026, "abbe_number": null, "onset_of_direct_absorption_at_1_per_μm_eV": 2.4, "onset_above_band_gap_eV": 0.02, "onset_of_direct_absorption_at_10_per_μm_eV": 4.83, "direct_absorption_at_589_nm_per_μm": 0, "efficiency_of_an_ideal_solar_cell_0.5_μm_thick_by_direct_absorption_percent": 7.7}, "ground_state": {"method": "r²SCAN+U", "program": "dft", "energy_above_hull_meV_per_atom": 3, "magnetic_order": "ferrimagnetic", "kind_of_order_is_decided_in_this_method": false}, "notes_on_the_results": {"notes": ["Every transition is moved up by 1.76 eV, which makes the least direct gap 2.38 eV, as in HSE06. That is also its band gap.", "The transition across r²SCAN+U's least direct gap, at a point near k = (0.2, 0.11, 0), is forbidden or nearly so: its Kane energy 2|p|²/m is under 0.01 eV. No transition at that point up to 3.0 eV higher has a mean Kane energy of 1 eV.", "Some polarisation reaches 1 per μm at 2.38 eV, and at 2.65 eV all of them do, a spread of 0.27 eV. By axis, it is first reached at 2.62 eV across c and 2.38 eV along c. In between, the strongest absorption falls back to 1.8 per μm, at 2.62 eV.", "Up to 9 eV, the mean ε₂, smoothed by 0.1 eV, has 5 peaks, of which the lowest in energy and the most prominent are 0.27 at 2.5 eV, 1.9 at 5.0 eV, 1.8 at 5.8 eV and 4.5 at 7.8 eV.", "The mean index rises by 0.0021 from 656 to 486 nm, for an Abbe number of 461.8, which doesn't count, since the crystal absorbs at or near those wavelengths.", "Sunlight (AM1.5G) offers 7.8 mA/cm² above the band gap of 2.38 eV, of which a film 500 nm thick on a mirror, with no reflection at its front, absorbs 4.1. With only the radiative loss of a perfect absorber with that gap, a film's efficiency would be 7.7%. That is as uncertain as the absorption near the edge.", "The shift exceeds the gap that it corrects, so the strength of the absorption near the edge is uncertain. Where that absorption is strong, the index is uncertain too, even at long wavelengths. In a magnet one shift for all transitions is crude, and those within an ion's own shell, which colour many such crystals, are missing.", "The order of its spins splits polarisations that the given structure makes alike, so the spread of the onsets is unsure, and the birefringence may owe something to that order.", "The remaining notes are on the crystal's structure and ground state.", "The crystal's relaxation began in space group P6_3/m with 42 atoms in the primitive cell, and didn't keep that symmetry.", "The magnetic order is undecided, since the lowest states are too close to rank with confidence.", "In our tests on oxides of tetravalent or pentavalent Cr, so narrow a gap in r²SCAN with a U was typically a quarter of HSE06's. So it may be several times too narrow, though the only one that we could set against measurement was too wide."]}, "run_times": {"this_property": ["HSE06 single point with band energies (42 atoms, 12 k-points, bands at 5 k-points, spin-polarised): 2.1 min on 32 vCPUs (AMD EPYC).", "r²SCAN+U single point with independent-particle optics (42 atoms, 72 k-points, 36-point k-mesh for the optics, 379 bands, k·p interpolation between the k-points, spin-polarised): 5.6 min on 16 vCPUs (AMD EPYC).", "r²SCAN+U single point with independent-particle optics (42 atoms, 72 k-points, 1 k-point for the optics, 134 empty bands, spin-polarised): 5.4 min on 16 vCPUs (AMD EPYC).", "Together these used 4.1 vCPU-hours."]}}